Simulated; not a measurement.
{"formula": "C15H12N2O4", "space_group": "P-1", "property": "spin–orbit splittings at the band edges", "method": {"name": "r²SCAN with spin–orbit coupling", "program": "dft", "known_error": "In our tests on 11 semiconductors with no atom heavier than tellurium, r²SCAN's split-off energies were typically 5% under the measured ones (in Carrier and Wei, arXiv:cond-mat/0403409), while its gaps are usually too narrow, and its spin splittings have had only one test against measurement (Sakano et al., arXiv:1205.3005)."}, "notes": ["The bands, and so the gap, were made self-consistent with spin–orbit coupling, with no atom moved.", "The crystal has an inversion, which with time reversal keeps every level twofold, so no band's spins are split.", "Coordinates of k are in the reciprocal axes of the conventional cell."], "caution": "The crystal's structure or ground state is in some doubt; see the notes after the results.", "structure": {"cell": {"a": 6.064, "b": 9.626, "c": 11.602, "alpha": 77.34, "beta": 73.21, "gamma": 79.47}, "sites": [["C", "2i", -0.0111, 0.1957, 0.4205], ["C", "2i", 0.0231, 0.9605, 0.8413], ["C", "2i", 0.0777, 0.0606, 0.2598], ["C", "2i", 0.1113, 0.6502, 0.4299], ["C", "2i", 0.0923, 0.2931, 0.6055], ["C", "2i", 0.1648, 0.699, 0.5212], ["C", "2i", 0.1639, 0.3967, 0.1108], ["C", "2i", 0.1943, 0.1387, 0.454], ["C", "2i", 0.2015, 0.5342, 0.1122], ["C", "2i", 0.2434, 0.1878, 0.5471], ["C", "2i", 0.2744, 0.1273, 0.15], ["C", "2i", 0.3108, 0.277, 0.1489], ["C", "2i", 0.3895, 0.5497, 0.1517], ["C", "2i", 0.4658, 0.5678, 0.8058], ["C", "2i", 0.4934, 0.2964, 0.1925], ["H", "2i", 0.0203, 0.3813, 0.079], ["H", "2i", 0.0898, 0.6287, 0.0833], ["H", "2i", 0.1366, 0.9613, 0.3153], ["H", "2i", 0.1334, 0.3298, 0.6778], ["H", "2i", 0.2281, 0.5651, 0.388], ["H", "2i", 0.1881, 0.1006, 0.9784], ["H", "2i", 0.3232, 0.6563, 0.5493], ["H", "2i", 0.3159, 0.0581, 0.4083], ["H", "2i", 0.3237, 0.5515, 0.7734], ["H", "2i", 0.4014, 0.1427, 0.5748], ["H", "2i", 0.3966, 0.7964, 0.7746], ["H", "2i", 0.4387, 0.0563, 0.1405], ["O", "2i", 0.0775, 0.8437, 0.6698], ["O", "2i", 0.1861, 0.0177, 0.8411], ["O", "2i", 0.3157, 0.7964, 0.1058], ["O", "2i", 0.3899, 0.2955, 0.8202], ["N", "2i", 0.1381, 0.1088, 0.0691], ["N", "2i", 0.441, 0.6932, 0.146]], "relaxed_in": "r²SCAN+rVV10", "starting_structure": "a measured one from the Crystallography Open Database"}, "values": {"r²SCAN_gap_without_the_coupling_eV": 1.95, "r²SCAN_gap_with_the_coupling_eV": 1.95, "valence_top_at": "near k = (0.46, 0.54, 0.5)", "conduction_bottom_at": "near k = (0.48, −0.12, 0.42)", "valence_spin_splitting_meV": 0, "valence_spin_splitting_coefficient_α_eV_Å": 0, "conduction_spin_splitting_meV": 0, "conduction_spin_splitting_coefficient_α_eV_Å": 0}, "ground_state": {"method": "r²SCAN+rVV10", "program": "dft", "energy_above_hull_meV_per_atom": 345, "magnetic_order": "none"}, "notes_on_the_results": {"notes": ["Without the coupling, neither edge is a threefold level that lies clear of the other bands, so no split-off energy is given.", "The remaining notes are on the crystal's structure and ground state.", "Its volume ends 8% smaller than in the measured structure from which it began. The calculation leaves out thermal and zero-point expansion.", "In our tests on crystals of molecules, so narrow a gap in r²SCAN+rVV10 was typically 25 to 40% narrower than HSE06's, which may itself be too narrow."]}, "run_times": {"this_property": ["r²SCAN single point, 2 runs (66 atoms): 9 s (16 k-points) and 40 s (72 k-points) on 16 vCPUs (Intel Xeon).", "r²SCAN single point with band energies, 2 runs (66 atoms, 16 k-points): 27 s (bands at 38 k-points) and 56 s (bands at 82 k-points) on 16 vCPUs (Intel Xeon).", "r²SCAN+SOC single point with band energies (66 atoms, 16 k-points, with a search for the band edges over many further k-points): 52 s on 16 vCPUs (Intel Xeon).", "Together these used 49 vCPU-minutes."]}}